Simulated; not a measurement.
{"formula": "Pt5InTe", "space_group": "P4/mmm", "property": "plasma frequency and Fermi velocity", "method": {"name": "r²SCAN", "program": "The DFT code and BoltzTraP2 26.3.1", "known_error": "In our tests on 28 metals, its plasma frequencies missed the measured ones by 13% in the median and were mostly too high, most of all in the magnets Fe and FeSn, at 1.7 and 2.6 times the measured."}, "notes": ["BoltzTraP2 interpolated the bands from 165 irreducible k-points. The sums over the Fermi surface are at 300 K, without spin–orbit coupling. The plasma frequency is Drude's, unscreened. All electrons are taken to have one mean free path λ, which isn't calculated. Correlations that make electrons heavier are left out."], "values": {"plasma_frequency_eV": 4.87, "rms_fermi_velocity_1e5_m_per_s": 6.22, "resistivity_times_mean_free_path_1e-16_ohm_m2": 13.8, "lowest_plasma_frequency_eV": 4.43, "highest_plasma_frequency_eV": 5.64, "resistivity_times_mean_free_path_along_best_axis_1e-16_ohm_m2": 10.3, "resistivity_times_mean_free_path_along_worst_axis_1e-16_ohm_m2": 16.5}, "structure": {"cell": {"a": 3.998, "c": 7.766}, "sites": [["Pt", "1a", 0, 0, 0], ["Pt", "4i", 0, 0.5, 0.2619], ["In", "1c", 0.5, 0.5, 0], ["Te", "1b", 0, 0, 0.5]], "relaxed_in": "r²SCAN", "starting_structure": "a calculated one from the Alexandria database"}, "ground_state": {"method": "r²SCAN", "program": "dft", "energy_above_hull_meV_per_atom": 73, "magnetic_order": "none"}, "notes_on_the_results": {"notes": ["The plasma frequency is 4.43 eV in the ab plane and 5.64 along c, with a root mean square of 4.87. On their own k-mesh, these sums have 0.42 states per eV and atom at the Fermi level.", "The resistivity times λ is 16.5 × 10⁻¹⁶ Ω m² in the ab plane and 10.3 along c, with a harmonic mean of 13.8."]}, "run_times": {"this_property": ["r²SCAN single point with band energies, 2 runs (7 atoms, 384 k-points): 9 s (bands at 72 k-points) and 12 s (bands at 165 k-points) on 4 vCPUs (AMD EPYC).", "r²SCAN single point with band energies (7 atoms, 384 k-points, bands at 320 k-points): 10 s on 16 vCPUs (AMD EPYC).", "BoltzTraP2, band interpolation and Boltzmann transport, 2 runs (7 atoms, 5 bands): 8 s (72 irreducible k-points) and 8 s (165 irreducible k-points) on 4 vCPUs (Intel Xeon).", "Together these used 5.1 vCPU-minutes."]}}